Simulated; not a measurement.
{"subject": "Zn₂SnO₄ with W on 12.5% of the Sn sites (1.5×10²¹ cm⁻³)", "series": ["Dopants on 12.5% of the Sn sites of Zn₂SnO₄ (1.5×10²¹ cm⁻³)", "W on Sn in Zn₂SnO₄"], "host": {"name": "Zn₂SnO₄", "space_group": "P4_122", "conventional_vectors_ang": {"a": [6.133, 0.0, 0.0], "b": [0.0, 6.133, 0.0], "c": [0.0, 0.0, 8.615]}, "about": "Its lattice was relaxed beforehand in our DFT code, with r²SCAN. It's an inverse spinel with its octahedral Zn and Sn ordered.", "conduction_edge_at": "Γ", "valence_edge_at": "0.56 of the way from Γ to Z"}, "cell": {"about": "One neutral dopant in a periodic cell with the undoped lattice, so the dopants form an ordered array, all of them substitutional, with no pairs, clusters or compensating defects. It doesn't show whether so much can be dissolved, or how much of it would be active in a real sample. In particular, one neutral dopant can't form a negative DX centre by taking another's electron.", "formula": "Zn16Sn7O32W", "nearest_dopants_apart_ang": 8.7, "vectors_ang": [[6.133, 6.133, 0.0], [-6.133, 6.133, 0.0], [0.0, 6.133, 8.615]]}, "structure": {"method": "r²SCAN in VASP 6.6.1 (our patched build), on a k-mesh of 3×3×3, through Γ, with our own optimiser. PBEsol first relaxed 6 starts with no symmetry in a cell of 56 atoms: the dopant on its site, with its neighbours moved out or in, with a bond broken in either of two ways, and shaken. r²SCAN then relaxed the lowest few there, each with the symmetry that it nearly had, and the best once more with no symmetry and a bond stretched. That search was repeated in a cell of 28 atoms, where free electrons cost more, and its best form, if new, was tried too. A form with less symmetry is taken only if it's lower by about 0.03 eV. In r²SCAN, a dopant whose valence differs from the replaced atom's began with a moment, and unless one is given lost it, or was lower without it. A hybrid's own relaxation, which wasn't run, might trap a carrier that this leaves free. On a k-mesh of 4×4×4, shifted off Γ, the best form's forces were large, so it was relaxed again there.", "known_error": "The search can miss a lower form for a dopant with two or more spare electrons. ", "site": "Sn site, beside 6 O", "point_group": "2", "keeps_the_site's_symmetry": true, "dopant's_move_ang": 0.0, "bonds_ang": ["O 1.975", "O 1.975", "O 2.061", "O 2.061", "O 2.082", "O 2.082"], "moment_bohr_magnetons": 1.81, "the_replaced_atom's_bonds_ang": ["O 2.035", "O 2.035", "O 2.080", "O 2.080", "O 2.112", "O 2.112"], "atoms_near_the_dopant_ang": ["W 0.000 0.000 0.000", "O 1.439 -1.352 0.035", "O -1.439 -1.352 -0.035", "O 1.421 1.491 0.082", "O -1.421 1.491 -0.082", "O 0.150 0.128 2.072", "O -0.150 0.128 -2.072", "Zn -3.065 -0.049 -0.002", "Zn 3.065 -0.049 0.002", "Zn 1.673 -1.423 2.170", "Zn -1.673 -1.423 -2.170", "Sn 1.626 1.633 2.160", "Sn -1.627 1.633 -2.160", "Zn 1.507 -2.993 -1.092", "Zn -1.507 -2.993 1.092", "Zn -1.499 0.124 3.222", "Zn 1.499 0.124 -3.222", "Zn -1.507 3.146 1.080", "Zn 1.507 3.146 -1.080", "O 3.006 0.131 2.070", "O -3.006 0.131 -2.070", "O 3.114 0.137 -2.077", "O -3.114 0.137 2.077", "O -0.144 -3.003 -2.237", "O 0.144 -3.004 2.237", "O 0.136 3.128 2.239", "O -0.136 3.128 -2.239"]}, "lattice_strain": {"method": "r²SCAN in VASP 6.6.1 (our patched build): the doped cell's stress, less the undoped cell's and corrected for the plane waves' cutoff and the forces left on its atoms, over the host's stiffness. This is the strain that would free the cell, to first order, averaged over the dopant's orientations. It includes the free carriers' own effect. The bands below are at the undoped lattice, and the gap's further change is the undoped host's under this strain, in r²SCAN.", "known_error": "Against measured lattices, for 17 dopants in Si, Ge, diamond, GaAs, GaSb and two oxides, the median error in the strain over the dopants' density was 0.25 Å³, or 9%, with every sign right, which passed our check. In those oxides, Nb's in SrTiO₃ was 1% too large, and Sn's in In₂O₃ 37% too small. It has no layered host. ", "mean_linear_strain_percent": 0.0, "by_axis_percent": {"across c": -0.103, "along c": 0.206}, "linear_strain_over_the_dopants'_density_ang3": 0.0, "gap's_further_change_eV": -0.006}, "bands": {"method": "Each method is a self-consistent run in VASP 6.6.1 (our patched build) on the structure above, with a Gaussian smearing of 0.08 eV and no spin–orbit coupling. Our own script unfolds its orbitals by projecting them on the host's Bloch states. A doped cell's band edge is where most of the weight of the host's edge state has gone, so the dopant's own states may lie in the gap beyond it. Where the dopant splits degenerate states, an edge or valley is the mean of those that fold onto one k-point of the cell. Changes are from the same cell with no dopant, and an edge's own shift is against the mean potential at the cores of the host's atoms beyond the dopant's neighbours. A share on an atom is that of the weight within all the atoms' spheres. Carriers count as free where over half of their orbital (or 35%, if that gives a whole number of them) lies on the host's few states nearest the edge, or nearly all on its nearest dozen, and the edge itself holds some. Two filled orbitals that share one such state evenly count as one. The plane waves reach 430 eV, with the PAW files O_GW, Sn_d, W_sv and Zn_GW. The undoped host's Fermi surface for that many carriers comes from fine k-meshes of its primitive cell, in the same method, at 0 K, and gives the rigid bands' values. The unfolded band's shift and slope at one pair of k-points then give the values with the dopant, and those with the same carriers in a uniform background in its place. Those points lie away from the array's Bragg planes, on HSE06's surface for the nearest of 0.5, 1, 2 or 3 carriers in the cell. An ordered array also slows an orbital just by mixing in the host's states that it folds nearby, as a random alloy wouldn't. So the slope is divided by that which the same mixture of up to 14 of the nearest would have in the rigid bands. The Fermi level and the edges keep the array's repulsion between those states, except among nearly level ones, whose mean is taken. The optical mass is ne²/ε₀ωp², with ωp unscreened, so a measured plasma edge lies lower by about √ε∞. It has no enhancement by phonons. None of these functionals has the carriers' dynamical screening, which narrows a real doped crystal's gap, and only the hybrid has part of their exchange. The absorption edge is the lowest vertical transition that the carriers don't block, whether or not it's allowed, with no excitons or band tails. The band that holds no carriers is taken to shift as its edge does. The array folds host states near the conduction edge onto each other, and the dopant's self-consistent potential mixes them. The scattering potential is the root-mean-square matrix element between those that first become nearly level, about 1.69 eV from the edge and 0.81 Å⁻¹ apart, times the cell's volume. Where a second band is nearly level at the same wavevector, the mean includes the element with it too, which may be zero by symmetry. In the Born approximation the rate of scattering between them goes as its square. It isn't a mobility, and says nothing of scattering between other states. It's left out where the dopant mixes them strongly with further levels. Levels are from the doped cell's valence edge, and their ranges are over the k-points that were run. The dopant's own are the states with over a quarter of their weight on it, within the energies that were looked at.", "known_error": "The masses missed our check against measured plasma energies: for 10 pairs of host and dopant, HSE06's median error was 32%, and the meta-GGAs' 19 to 34%. In HSE06, Mo in In₂O₃ got no mass, and counts as a miss. P in Ge was within 1%, Sn in In₂O₃ about 10% too light, C in GaAs 45% too heavy, and Nb in SrTiO₃ 65% too light. Two labs' masses for Al in ZnO themselves differ by a factor of 1.8. The rise of the absorption edge, or of the Fermi level over the valence edge, missed our check: for 10 donors in oxides and GaN, HSE06's was always above the measured one, by a median of 0.24 eV, or 82%, and the meta-GGAs' by 0.23 to 0.29 eV. It had the right order in 39 of the 41 pairs of one lab's samples that differ by over 0.05 eV. The gap's narrowing by carriers missed our check: for Si in β-Ga₂O₃ and Zn in GaAs, HSE06 gave only about 12% of that inferred from measurements, and the meta-GGAs about 5%. Which of a dopant's carriers are bound, and its own levels, weren't checked against measurements, and one dopant in a cell can't be a mixture of charge states. Mo on 6.25% of In₂O₃'s In sites has no free electrons here in HSE06, though measured Mo-doped films have 2 to 5×10²⁰ cm⁻³. In our tests on F in ZnO and Al in Si, a cutoff of 620 eV with finer grids moved the meta-GGAs' change of gap, Fermi level and mass by at most 1%. For Al in 54 atoms of Si, a finer k-mesh moved HSE06's by 3%, 1% and under 1%. The array's shape matters. For 147 dopants in two shapes of cell, scaled to one concentration, r²SCAN's change of gap differed by a median of 0.012 eV (28% of it), and for one in ten by over 0.04 eV, or more than its own size. Between two shapes of cell, for 120 donors and acceptors in r²SCAN, the dopant's effect on the Fermi level differed by a median of 0.006 eV (2% of its depth), and for one in ten by over 0.04 eV (9%). Its effect on the mass differed by under 4% of the mass for nine in ten. ", "HSE06, a screened hybrid": {"k_mesh": "2×2×2, shifted off Γ", "spin": "It was started with a moment, and the array's moments are all parallel. An edge's level is the two spins' mean.", "outcome": "It gives no free carriers.", "moment_bohr_magnetons": {"cell": 2.0, "in_the_dopant's_sphere": 1.56, "in_its_neighbours'": 0.06}, "undoped_gap_eV": 3.226, "gap_change_eV": 0.147, "conduction_edge": {"shift_eV": 0.144, "weight_kept_percent": 92, "on_the_dopant_percent": 3.0, "minority_spin_over_majority_eV": 0.004}, "valence_edge": {"shift_eV": -0.003, "weight_kept_percent": 98, "on_the_dopant_percent": 0.2, "minority_spin_over_majority_eV": 0.016}, "gap_between_the_cell's_filled_and_empty_bands_at_the_k_points_run_eV": 0.271, "conduction_band_at_the_level_that_one_electron_for_each_dopant_would_reach": {"slope_over_the_undoped_band's": 0.94, "with_only_the_seven_nearest_put_down_to_the_array": 0.94, "with_the_array's_own_slowing": 0.9, "weight_kept_percent": 90, "on_the_dopant_percent": 3.6, "mostly_in_its_shell": "d", "on_the_replaced_atom_when_undoped_percent": 3.0}, "scattering_potential_for_electrons_eV_ang3": 46.0, "impurity_bands_in_the_gap": [{"spin": "majority", "mean_eV": 2.98, "range_eV": [2.86, 3.1], "filled_percent": 100, "on_the_dopant_percent": 74, "on_its_neighbours_percent": 15, "can_hold_electrons": 2}], "dopant's_own_levels": [{"shell": "d", "lies": "in the gap", "spin": "majority", "mean_eV": 2.98, "range_eV": [2.86, 3.1], "filled_percent": 100, "on_the_dopant_percent": 74}, {"shell": "d", "lies": "in the conduction band", "spin": "majority", "mean_eV": 5.14, "range_eV": [4.96, 5.2], "filled_percent": 0, "on_the_dopant_percent": 73}, {"shell": "d", "lies": "in the conduction band", "spin": "minority", "mean_eV": 6.2, "range_eV": [5.99, 6.44], "filled_percent": 0, "on_the_dopant_percent": 62}], "energies_looked_at_eV": [-1.1, 6.9], "notes": ["The cell's own gap is narrower than that between these edges, since other states lie between them."]}, "r²SCAN, a meta-GGA": {"k_mesh": "4×4×4, shifted off Γ", "spin": "It was started with a moment, and the array's moments are all parallel. An edge's level is the two spins' mean.", "outcome": "States that aren't host-like lie at the Fermi level and pin it, so each dopant gives about 0.2 free electrons to the host's conduction band, or 3.1×10²⁰ cm⁻³. That is our estimate of what the band holds once it has one Fermi level with those states, whose own levels are held fixed. The run's coarse k-mesh counts 0.19. It's more sensitive still to the dopant's bonds, which are r²SCAN's in every method. ", "moment_bohr_magnetons": {"cell": 1.81, "in_the_dopant's_sphere": 1.39, "in_its_neighbours'": 0.07}, "undoped_gap_eV": 2.006, "gap_change_eV": 0.139, "conduction_edge": {"shift_eV": 0.107, "weight_kept_percent": 92, "on_the_dopant_percent": 3.2, "minority_spin_over_majority_eV": 0.041}, "valence_edge": {"shift_eV": -0.032, "weight_kept_percent": 98, "on_the_dopant_percent": 0.2, "split_in_the_majority_spin_between": [{"shift_eV": -0.152, "weight_percent": 21}, {"shift_eV": -0.006, "weight_percent": 77}], "minority_spin_over_majority_eV": 0.013}, "free_electrons": {"with_the_dopant": {"fermi_level_above_the_conduction_edge_eV": 0.563, "fermi_level_above_the_valence_edge_eV": 2.708, "absorption_edge's_rise_eV": 0.69}, "undoped_with_rigid_bands": {"fermi_level_above_the_conduction_edge_eV": 0.583, "absorption_edge's_rise_eV": 0.577, "optical_mass_in_electron_masses": 0.333, "optical_mass_by_axis": {"across c": 0.331, "along c": 0.337}, "unscreened_plasma_energy_eV": 1.13, "states_at_the_fermi_level_per_eV_cm3": 9.3e+20}, "rigid_bands'_change_with_spin_orbit_coupling": {"fermi_level's_depth_eV": 0.0, "optical_mass_percent": 0}}, "conduction_band_at_the_level_that_0.5_electrons_for_each_dopant_would_reach": {"slope_over_the_undoped_band's": 0.96, "with_only_the_seven_nearest_put_down_to_the_array": 0.96, "with_the_array's_own_slowing": 0.93, "weight_kept_percent": 94, "on_the_dopant_percent": 2.7, "mostly_in_its_shell": "d", "on_the_replaced_atom_when_undoped_percent": 2.7}, "scattering_potential_for_electrons_eV_ang3": 43.0, "dopant's_own_levels": [{"shell": "d", "lies": "in the conduction band", "spin": "majority", "mean_eV": 2.55, "range_eV": [2.37, 2.73], "filled_percent": 91, "on_the_dopant_percent": 72}, {"shell": "d", "lies": "in the conduction band", "spin": "majority", "mean_eV": 3.44, "range_eV": [3.38, 3.49], "filled_percent": 0, "on_the_dopant_percent": 67}, {"shell": "d", "lies": "in the conduction band", "spin": "majority", "mean_eV": 3.53, "range_eV": [3.49, 3.68], "filled_percent": 0, "on_the_dopant_percent": 72}, {"shell": "d", "lies": "in the conduction band", "spin": "minority", "mean_eV": 4.45, "range_eV": [4.15, 4.84], "filled_percent": 0, "on_the_dopant_percent": 61}], "energies_looked_at_eV": [-1.1, 5.6], "notes": ["The sampled k-points lie too far beyond this Fermi surface to give a mass with the dopant."]}, "TASK, a meta-GGA made for band gaps": {"k_mesh": "4×4×4, shifted off Γ", "spin": "It was started with a moment, and the array's moments are all parallel. An edge's level is the two spins' mean.", "outcome": "It gives no free carriers.", "moment_bohr_magnetons": {"cell": 2.0, "in_the_dopant's_sphere": 1.66, "in_its_neighbours'": -0.06}, "undoped_gap_eV": 2.892, "gap_change_eV": 0.153, "conduction_edge": {"shift_eV": 0.143, "weight_kept_percent": 89, "on_the_dopant_percent": 4.3, "split_in_the_majority_spin_between": [{"shift_eV": -0.19, "weight_percent": 7}, {"shift_eV": 0.13, "weight_percent": 89}], "minority_spin_over_majority_eV": 0.028}, "valence_edge": {"shift_eV": -0.01, "weight_kept_percent": 98, "on_the_dopant_percent": 0.2, "split_in_the_majority_spin_between": [{"shift_eV": -0.096, "weight_percent": 19}, {"shift_eV": 0.009, "weight_percent": 77}], "minority_spin_over_majority_eV": 0.009}, "gap_between_the_cell's_filled_and_empty_bands_at_the_k_points_run_eV": 0.092, "conduction_band_at_the_level_that_one_electron_for_each_dopant_would_reach": {"slope_over_the_undoped_band's": 0.98, "with_only_the_seven_nearest_put_down_to_the_array": 0.97, "with_the_array's_own_slowing": 0.92, "weight_kept_percent": 91, "on_the_dopant_percent": 3.6, "mostly_in_its_shell": "d", "on_the_replaced_atom_when_undoped_percent": 3.1}, "scattering_potential_for_electrons_eV_ang3": 55.0, "impurity_bands_in_the_gap": [{"spin": "majority", "mean_eV": 2.81, "range_eV": [2.68, 2.94], "filled_percent": 100, "on_the_dopant_percent": 73, "on_its_neighbours_percent": 15, "can_hold_electrons": 2}], "dopant's_own_levels": [{"shell": "d", "lies": "in the gap", "spin": "majority", "mean_eV": 2.81, "range_eV": [2.68, 2.94], "filled_percent": 100, "on_the_dopant_percent": 73}, {"shell": "d", "lies": "in the conduction band", "spin": "majority", "mean_eV": 3.93, "range_eV": [3.73, 4.04], "filled_percent": 0, "on_the_dopant_percent": 73}, {"shell": "d", "lies": "in the conduction band", "spin": "minority", "mean_eV": 5.64, "range_eV": [5.21, 6.29], "filled_percent": 0, "on_the_dopant_percent": 54}], "energies_looked_at_eV": [-1.1, 6.5], "notes": ["The cell's own gap is narrower than that between these edges, since other states lie between them."]}, "LAK, a meta-GGA made for gaps and bonding": {"k_mesh": "4×4×4, shifted off Γ", "spin": "It was started with a moment, and the array's moments are all parallel. An edge's level is the two spins' mean.", "outcome": "States that aren't host-like lie at the Fermi level and pin it, so each dopant gives about 0.08 free electrons to the host's conduction band, or 1.2×10²⁰ cm⁻³. That is our estimate of what the band holds once it has one Fermi level with those states, whose own levels are held fixed. The run's coarse k-mesh counts 0.08. It's more sensitive still to the dopant's bonds, which are r²SCAN's in every method. ", "moment_bohr_magnetons": {"cell": 1.92, "in_the_dopant's_sphere": 1.51, "in_its_neighbours'": 0.07}, "undoped_gap_eV": 2.263, "gap_change_eV": 0.122, "conduction_edge": {"shift_eV": 0.104, "weight_kept_percent": 74, "on_the_dopant_percent": 11.0, "split_in_the_majority_spin_between": [{"shift_eV": 0.073, "weight_percent": 74}, {"shift_eV": 0.216, "weight_percent": 22}], "minority_spin_over_majority_eV": 0.063}, "valence_edge": {"shift_eV": -0.017, "weight_kept_percent": 98, "on_the_dopant_percent": 0.2, "split_in_the_majority_spin_between": [{"shift_eV": -0.114, "weight_percent": 21}, {"shift_eV": 0.002, "weight_percent": 76}], "minority_spin_over_majority_eV": 0.014}, "free_electrons": {"with_the_dopant": {"fermi_level_above_the_conduction_edge_eV": 0.326, "fermi_level_above_the_valence_edge_eV": 2.712, "absorption_edge's_rise_eV": 0.438}, "undoped_with_rigid_bands": {"fermi_level_above_the_conduction_edge_eV": 0.328, "absorption_edge's_rise_eV": 0.325, "optical_mass_in_electron_masses": 0.3, "optical_mass_by_axis": {"across c": 0.298, "along c": 0.304}, "unscreened_plasma_energy_eV": 0.753, "states_at_the_fermi_level_per_eV_cm3": 6.2e+20}}, "scattering_potential_for_electrons_eV_ang3": 44.0, "dopant's_own_levels": [{"shell": "d", "lies": "in the conduction band", "spin": "majority", "mean_eV": 2.57, "range_eV": [2.41, 2.72], "filled_percent": 96, "on_the_dopant_percent": 72}, {"shell": "d", "lies": "in the conduction band", "spin": "majority", "mean_eV": 3.78, "range_eV": [3.65, 3.94], "filled_percent": 0, "on_the_dopant_percent": 65}, {"shell": "d", "lies": "in the conduction band", "spin": "minority", "mean_eV": 5.09, "range_eV": [4.57, 5.85], "filled_percent": 0, "on_the_dopant_percent": 56}], "energies_looked_at_eV": [-1.1, 5.9], "notes": ["We couldn't follow the unfolded band at the sampled k-points, where the dopant mixes strongly with it or another band crosses it, so it's given no mass, and its Fermi level takes the host's band as rigid beyond the edge."]}, "agreement": "The methods disagree on the number of free carriers. At the undoped lattice the gap widens in HSE06, r²SCAN, TASK and LAK."}, "run_times": ["PBEsol relaxation of a doped cell in VASP, 12 runs (28 to 56 atoms): 92 to 1,423 s each on 8 vCPUs (AMD EPYC, Intel Xeon).", "r²SCAN relaxation of a doped cell in VASP, 6 runs (28 to 56 atoms): 1,606 to 4,410 s each on 32 vCPUs (AMD EPYC, Intel Xeon).", "r²SCAN relaxation of a doped cell in VASP, 2 runs (28 atoms): 893 to 1,455 s each on 16 vCPUs (Intel Xeon).", "r²SCAN stress of the doped cell in VASP, 2 runs (56 atoms): 1,935 to 2,294 s each on 32 vCPUs (AMD EPYC).", "r²SCAN stress of the undoped cell in VASP (56 atoms): 788 s on 32 vCPUs (AMD EPYC).", "r²SCAN bands of the doped cell in VASP (56 atoms): 2,024 s on 32 vCPUs (Intel Xeon).", "r²SCAN bands of the undoped cell in VASP (56 atoms): 508 s on 32 vCPUs (AMD EPYC).", "TASK bands of the doped cell in VASP (56 atoms): 1,661 s on 32 vCPUs (Intel Xeon).", "TASK bands of the undoped cell in VASP (56 atoms): 487 s on 32 vCPUs (AMD EPYC).", "LAK bands of the doped cell in VASP (56 atoms): 1,027 s on 32 vCPUs (Intel Xeon).", "LAK bands of the undoped cell in VASP (56 atoms): 460 s on 32 vCPUs (AMD EPYC).", "HSE06 bands of the doped cell in VASP (56 atoms): 8,754 s on 32 vCPUs (AMD EPYC).", "HSE06 bands of the undoped cell in VASP (56 atoms): 4,533 s on 32 vCPUs (AMD EPYC)."]}